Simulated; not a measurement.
{"formula": "InSnICl2", "space_group": "P1", "property": "effective masses", "method": {"name": "r²SCAN+rVV10 without spin–orbit coupling or phonons, as the bare bands' conductivity masses, averaged over each edge's carriers at 300 K", "program": "The DFT code and BoltzTraP2 26.3.1", "known_error": "In our tests against HSE06 with spin–orbit coupling, r²SCAN's mean masses were 8% off for the electrons of 12 semiconductors and 13% off for the holes of nine, which were mostly too light."}, "notes": ["A carrier's mass is the harmonic mean over directions.", "The distance to the next band is the least at one k-point, among the states within 0.1 eV of the edge.", "Spin–orbit coupling on its heavy atoms can change the masses markedly.", "Coordinates of k are in the reciprocal axes of the conventional cell.", "The remaining notes are on the crystal's structure and ground state.", "The gap of a halide in r²SCAN+rVV10 is typically 25 to 35% too narrow, by our tests.", "With spin–orbit coupling a gap in r²SCAN+rVV10 is usually too narrow, so it needn't be nearer the real one than the gap without."], "caution": "Some of these results are doubtful; see the notes after them.", "structure": {"cell": {"a": 5.546, "b": 5.531, "c": 6.247, "alpha": 69, "beta": 106.78, "gamma": 85.41}, "sites": [["In", "1a", 0, 0, 0], ["Sn", "1a", 0.5484, 0.2451, 0.4027], ["I", "1a", 0.3137, 0.4915, 0.869], ["Cl", "1a", 0.5463, 0.7987, 0.3291], ["Cl", "1a", 1.006, 0.2336, 0.3576]], "relaxed_in": "r²SCAN+rVV10", "starting_structure": "a calculated one, made by putting other elements into a structure from the Materials Project or the Crystallography Open Database and relaxing it with the learned potential PET-OMat"}, "values": {"electron_mass_mₑ": 0.57, "electron_masses_by_direction_mₑ": {"at 16° from the normal to the ab plane": 0.24, "at 9° from [1−10]": 1.6, "at 16° from [110]": 2.6}, "electron_mass_within_layers_mₑ": 1.5, "electron_density_of_states_mass_mₑ": 1.2, "effective_density_of_conduction_states_at_300_K_per_cm3": 3.5e+19, "conduction_bottom_at": "zone-boundary point k = (0, 0, 0.5)", "distance_to_the_next_conduction_band_eV": 0.44, "hole_mass_mₑ": 0.7, "hole_masses_by_direction_mₑ": {"at 8° from the normal to the bc plane": 0.58, "at 7° from [011]": 0.77, "at 8° from [01−1]": 0.82}, "hole_mass_within_layers_mₑ": 0.67, "hole_density_of_states_mass_mₑ": 1.1, "effective_density_of_valence_states_at_300_K_per_cm3": 2.8e+19, "valence_top_at": "near k = (0.49, 0.39, 0.25)", "distance_to_the_next_valence_band_eV": 1.11}, "ground_state": {"method": "r²SCAN+rVV10", "program": "dft", "energy_above_hull_meV_per_atom": 81, "magnetic_order": "none"}, "notes_on_the_results": {"notes": ["HSE06 puts the conduction bottom at zone-boundary point k = (0.5, 0.5, 0), so the electrons' masses may differ from these.", "The remaining notes are on the crystal's structure and ground state.", "The crystal's relaxation moved far from the starting structure."]}, "run_times": {"this_property": ["r²SCAN+rVV10 single point with band energies, 5 runs (5 atoms, 4×4×4 k-mesh): from 9 s (bands at 270 k-points) to 23 s (bands at 285 k-points) on 16 vCPUs (Intel Xeon), summing to 71 s.", "r²SCAN+rVV10 single point with band energies (5 atoms, 4×4×4 k-mesh, bands at 1 k-point): 11 s on 4 vCPUs (Intel Xeon).", "BoltzTraP2, band interpolation and Boltzmann transport (5 atoms, 3 bands, 685 irreducible k-points): 11 s on 4 vCPUs (AMD EPYC).", "Together these used 20 vCPU-minutes."]}}